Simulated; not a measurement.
{"formula": "TlInAt2", "space_group": "R-3m", "property": "effective masses", "method": {"name": "r²SCAN+rVV10 without spin–orbit coupling or phonons, as the bare bands' conductivity masses, averaged over each edge's carriers at 300 K", "program": "The DFT code and BoltzTraP2 26.3.1", "known_error": "Without spin–orbit coupling, masses in compounds of Tl, Pb, Bi, Po or At can be far off, and in our tests on two lead chalcogenides were about four times the measured ones or more."}, "notes": ["A carrier's mass is the harmonic mean over directions.", "The distance to the next band is the least at one k-point, among the states within 0.1 eV of the edge.", "Spin–orbit coupling on its heavy atoms can change the masses markedly.", "Coordinates of k are in the reciprocal axes of the conventional cell.", "The remaining notes are on the crystal's structure and ground state.", "Nearly all the compounds of At from which the hull is built are copies of like elements' compounds, so a missing competing phase is likelier than usual.", "Spin–orbit coupling, left out unless a result names it, is strong in At. In our r²SCAN tests it raised four astatides' formation energies by 0.2 eV per At atom, lowered KAtF₄'s by as much, and narrowed the astatides' gaps by up to 0.9 eV.", "The ground state's two gaps alone don't show whether spin–orbit coupling has inverted the bands.", "The gap in r²SCAN+rVV10 is typically 20 to 30% too narrow, by our tests.", "With spin–orbit coupling a gap in r²SCAN+rVV10 is usually too narrow, unless the bands are inverted, so it needn't be nearer the real one than the gap without."], "caution": "Some of these results are doubtful; see the notes after them.", "values": {"electron_mass_mₑ": 0.25, "electron_masses_by_direction_mₑ": {"in the ab plane": 0.24, "along c": 0.25}, "electron_density_of_states_mass_mₑ": 0.55, "effective_density_of_conduction_states_at_300_K_per_cm3": 1e+19, "conduction_bottom_at": "Γ", "distance_to_the_next_conduction_band_eV": 1.44, "hole_mass_mₑ": 0.28, "hole_masses_by_direction_mₑ": {"in the ab plane": 0.29, "along c": 0.26}, "hole_density_of_states_mass_mₑ": 0.61, "effective_density_of_valence_states_at_300_K_per_cm3": 1.2e+19, "valence_top_at": "zone-boundary point k = (0, 0.5, 1)", "distance_to_the_next_valence_band_eV": 1.61}, "structure": {"cell": {"a": 4.963, "c": 24.298}, "sites": [["Tl", "3a", 0, 0, 0], ["In", "3b", 0, 0, 0.5], ["At", "6c", 0, 0, 0.2489]], "relaxed_in": "r²SCAN+rVV10", "starting_structure": "a guess, made by putting other elements into another crystal's structure, with its cell estimated from like compounds, by learned potentials and a fit to DFT's volumes"}, "ground_state": {"method": "r²SCAN+rVV10", "program": "dft", "energy_above_hull_meV_per_atom": 35, "magnetic_order": "none"}, "notes_on_the_results": {"notes": ["The conduction band comes within 0.02 eV of its bottom at the zone-boundary point k = (0, 0.5, 1) too.", "Spin–orbit coupling may invert these bands, which would make these masses false."]}, "run_times": {"this_property": ["r²SCAN+rVV10 single point with band energies, 2 runs (4 atoms, 64 k-points): 12 s (bands at 42 k-points) and 37 s (bands at 188 k-points) on 4 vCPUs (Intel Xeon).", "r²SCAN+rVV10 single point with band energies, 4 runs (4 atoms, 64 k-points): from 12 s (bands at 232 k-points) to 18 s (bands at 320 k-points) on 16 vCPUs (Intel Xeon), summing to 60 s.", "BoltzTraP2, band interpolation and Boltzmann transport (4 atoms, 2 bands, 706 irreducible k-points): 26 s on 4 vCPUs (AMD EPYC).", "Together these used 21 vCPU-minutes."]}}